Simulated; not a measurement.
{"material": "amorphous SiO₂/largely crystalline HfO₂ with an oxide layer of 50% Bi and 50% Ca", "family": "dipole layers between amorphous silica and largely crystalline hafnia", "design": {"dopant": "Ca", "codopant": "Bi", "share": 50}, "added_cations_1e14_per_cm2": {"Bi": 3.63, "Ca": 3.63}, "method": "Learned potentials made this structure. NEP89 quenched the two films, and PET-MAD relaxed them, and then, with every mass set to 25 u, melted the middle of the stack at 5000 K, held it at 3200 K for 4.5 ps, cooled it to 1400 K in 9 ps and then to 100 K, and relaxed it. r²SCAN at 500 eV (PAW, Γ point, dipole correction) then relaxed it for up to 12 steps, towards 0.12 eV/Å. Atoms tagged 0 stayed where the potentials put them, and those tagged 2 moved as one body. The undoped stacks' and crystalline oxides' values were calculated beforehand in the DFT code, with the same PAW files. A threshold shift is the vacuum step of a blank, which is the same stack with a layer of HfO₂, less this stack's.", "check_against_measurements": "This method missed its check: for six elements, differences between mean shifts were 0.32 V off, where 0.25 was allowed and predicting no change gives 0.44. That supports a large change's direction, and not its size. The other quantities are unchecked. No measured shift was compared for Bi. No measured shift was compared for Ca.", "limits": "There is no silicon channel, gate metal or fixed charge, and the layer was put at the interface by hand. The potentials have no explicit long-range electrostatics. PET-MAD's energies favour large dipoles more than r²SCAN's do, so it probably exaggerates differences between layers. The slab's free faces can set its gap. The melt's height is fixed by an assumed volume for each oxide, which the added thickness mostly repeats.", "note": "This is one small glass. Its step scatters from glass to glass by 0.6 to 1.2 V, depending on the layer, so only the mean of many is a prediction. A state's shares are as the DFT code divides it among the atoms, and another division would give other shares.", "zero_of_the_shifts": "The blank only adds HfO₂ to HfO₂, which should shift nothing, yet its vacuum step lies 0.26 ± 0.05 V from that of the stack with no layer, for an unknown cause. So the zero of these shifts is unsure by about that much, and those from the blank were mostly more negative than the measured ones.", "threshold_shift_of_all_cells_V": {"mean": -0.897, "standard_error": 0.081, "cells": 127, "mean_from_the_stack_with_no_layer": -0.626}, "r2SCAN": {"vacuum_step_hafnia_less_silica_eV": -0.936, "slab_gap_eV": 3.683, "highest_filled_state_shares": {"O": 0.94, "Si": 0.04, "Hf": 0.0, "Bi": 0.0, "Ca": 0.01}, "lowest_empty_state_shares": {"O": 0.43, "Si": 0.02, "Hf": 0.02, "Bi": 0.52, "Ca": 0.0}, "threshold_shift_V": -0.682, "largest_force_left_eV_per_angstrom": 0.509, "dopants": {"Bi": {"effective_coordination_number": 3.75, "oxygen_bond_angstrom": 2.221, "share_of_its_oxygens_on_Si": 0.67, "share_of_its_oxygens_on_Hf": 0.47}, "Ca": {"effective_coordination_number": 5.14, "oxygen_bond_angstrom": 2.343, "share_of_its_oxygens_on_Si": 0.58, "share_of_its_oxygens_on_Hf": 0.63}}, "Si_O_Si_bridges": 40, "oxygens_on_one_Si": 16, "O_O_bonds": 0}, "structure_from_the_learned_potentials": {"cell_angstrom": [10.5, 10.5, 29.0], "elements": "O O O O O O Si Si O Si Si O Si Si O O O Si O O O O O Si O Si O O O O O O Si O O Si Si Si O Si O O O O Si O O O Si O O Si Si Si O Si O O O Si O Si O O O Si O O O Si O O O Hf O Hf O O Hf O O O O O Hf Hf O O O O O O Hf O Hf O O O O Hf O O O O O O Hf Hf Hf Hf O O Hf O O O Hf Hf O O O Hf O O O Hf Hf Hf O Hf O O O Hf Hf O O Hf O O O O O Hf Bi O O Ca O Bi O Ca O Ca Ca Bi O O O O Bi O", "tags": "010010110101110000001111100001100101110110010101000011100010001111111111211221122212122212112112111122211112121122222122212122222121121112112111111111111111111111", "positions_angstrom": [[6.141, 8.973, 7.298], [7.994, 3.323, 10.769], [9.391, 1.949, 9.057], [10.166, 5.298, 6.251], [0.815, 7.813, 9.93], [6.963, 2.756, 8.41], [8.328, 3.21, 9.196], [10.462, 9.586, 14.896], [1.742, 6.793, 5.479], [4.338, 8.525, 10.356], [8.683, 5.002, 6.858], [1.581, 9.743, 14.649], [8.685, 3.843, 12.182], [1.278, 2.703, 13.804], [5.403, 3.307, 6.452], [3.148, 7.397, 7.656], [1.824, 9.548, 7.98], [3.17, 6.574, 6.252], [3.683, 3.306, 8.43], [4.172, 9.455, 9.047], [5.402, 9.105, 11.452], [1.543, 8.224, 18.282], [10.12, 4.4, 11.647], [3.338, 3.19, 10.03], [4.638, 7.037, 9.986], [0.199, 6.823, 6.002], [8.494, 9.266, 6.574], [4.538, 7.1, 5.523], [6.724, 8.22, 5.002], [3.698, 1.774, 10.741], [3.596, 4.543, 16.388], [7.877, 6.436, 6.636], [0.592, 8.653, 8.568], [1.783, 3.478, 10.451], [10.077, 9.801, 9.051], [9.058, 0.425, 9.506], [1.604, 7.524, 11.316], [5.531, 8.39, 12.961], [7.638, 0.006, 8.812], [6.383, 5.348, 12.482], [2.962, 8.467, 11.203], [3.407, 5.007, 6.503], [8.854, 4.558, 8.431], [1.863, 5.926, 11.22], [5.357, 8.448, 5.941], [7.971, 5.16, 12.834], [4.016, 9.436, 6.283], [1.662, 4.127, 13.133], [8.147, 7.855, 5.792], [7.968, 3.675, 6.172], [6.979, 1.038, 6.464], [7.304, 10.127, 7.285], [4.806, 5.673, 16.504], [5.178, 5.54, 9.93], [9.011, 0.442, 11.177], [4.506, 4.257, 7.419], [0.11, 7.644, 7.404], [5.345, 5.358, 8.332], [5.823, 6.827, 12.941], [3.329, 9.028, 7.731], [9.567, 7.525, 5.024], [6.842, 2.643, 6.8], [8.511, 2.612, 13.217], [10.16, 0.091, 16.159], [10.252, 8.048, 15.31], [10.303, 0.44, 12.219], [4.177, 4.463, 10.582], [2.688, 1.926, 14.088], [6.485, 5.508, 10.836], [1.221, 4.502, 11.585], [1.121, 7.752, 12.825], [0.449, 2.625, 15.194], [10.354, 3.634, 23.996], [3.227, 9.496, 18.547], [6.726, 7.818, 19.62], [10.352, 10.324, 22.471], [5.103, 9.206, 22.183], [6.85, 5.394, 20.364], [5.147, 6.563, 19.956], [5.102, 6.484, 21.984], [5.103, 3.954, 22.174], [6.851, 3.635, 23.993], [4.931, 5.595, 18.207], [8.602, 9.209, 22.178], [5.105, 1.509, 19.808], [6.852, 5.073, 22.464], [10.355, 6.44, 23.936], [10.35, 1.191, 23.947], [10.322, 5.254, 16.471], [1.602, 9.204, 22.179], [10.341, 5.39, 20.213], [3.4, 5.326, 20.322], [1.602, 7.732, 23.568], [3.245, 0.114, 20.288], [5.245, 9.785, 15.439], [8.604, 3.959, 22.182], [6.587, 9.284, 13.754], [3.576, 7.856, 19.719], [8.818, 8.076, 18.118], [7.048, 9.479, 18.539], [5.11, 1.233, 21.987], [8.603, 6.486, 21.981], [3.35, 8.88, 23.998], [6.965, 0.065, 20.373], [6.722, 9.352, 16.603], [5.166, 10.344, 18.601], [10.436, 4.288, 18.314], [1.603, 2.485, 23.572], [8.598, 6.69, 19.852], [5.102, 7.733, 23.57], [4.855, 2.714, 18.156], [1.634, 2.88, 18.072], [10.355, 5.071, 22.464], [3.353, 6.438, 23.94], [1.607, 6.481, 21.982], [10.351, 8.881, 23.995], [3.352, 10.318, 22.47], [10.378, 9.36, 18.717], [6.852, 6.441, 23.939], [6.853, 8.882, 23.996], [8.604, 1.239, 21.987], [1.552, 1.614, 19.88], [1.604, 3.952, 22.178], [1.533, 0.235, 18.354], [3.354, 3.632, 23.995], [3.354, 5.07, 22.465], [8.602, 7.736, 23.566], [5.104, 2.487, 23.569], [3.355, 1.19, 23.939], [8.612, 1.546, 19.911], [1.599, 1.232, 21.989], [0.484, 1.866, 12.643], [3.563, 9.948, 16.565], [6.853, 10.324, 22.471], [3.305, 4.033, 18.504], [10.392, 0.115, 20.353], [10.296, 2.708, 19.906], [8.603, 2.486, 23.573], [8.992, 2.838, 17.614], [1.686, 5.423, 18.41], [6.857, 1.192, 23.947], [3.293, 2.644, 20.102], [6.905, 2.533, 19.83], [1.638, 6.781, 19.828], [2.267, 7.679, 14.678], [6.173, 4.914, 16.062], [4.458, 7.153, 16.009], [4.806, 3.236, 14.842], [8.687, 0.174, 18.422], [8.992, 1.924, 15.746], [5.589, 1.08, 14.717], [6.804, 4.033, 18.172], [10.34, 7.915, 20.142], [7.05, 0.901, 12.921], [1.953, 1.112, 16.294], [8.794, 6.582, 16.261], [8.583, 5.441, 18.312], [5.531, 4.152, 13.046], [1.073, 10.264, 11.517], [9.679, 10.237, 13.574], [2.964, 0.438, 12.267], [4.135, 8.758, 13.799]]}, "structure_after_r2SCAN": {"cell_angstrom": [10.5, 10.5, 29.0], "elements": "O O O O O O Si Si O Si Si O Si Si O O O Si O O O O O Si O Si O O O O O O Si O O Si Si Si O Si O O O O Si O O O Si O O Si Si Si O Si O O O Si O Si O O O Si O O O Si O O O Hf O Hf O O Hf O O O O O Hf Hf O O O O O O Hf O Hf O O O O Hf O O O O O O Hf Hf Hf Hf O O Hf O O O Hf Hf O O O Hf O O O Hf Hf Hf O Hf O O O Hf Hf O O Hf O O O O O Hf Bi O O Ca O Bi O Ca O Ca Ca Bi O O O O Bi O", "tags": "010010110101110000001111100001100101110110010101000011100010001111111111211221122212122212112112111122211112121122222122212122222121121112112111111111111111111111", "positions_angstrom": [[6.141, 8.973, 7.298], [7.975, 3.418, 10.766], [9.391, 1.949, 9.057], [10.166, 5.298, 6.251], [0.836, 7.86, 9.944], [6.963, 2.756, 8.41], [8.338, 3.212, 9.186], [10.95, 9.926, 14.843], [1.742, 6.793, 5.479], [4.369, 8.52, 10.335], [8.683, 5.002, 6.858], [2.022, 9.991, 14.374], [8.868, 4.111, 12.032], [1.258, 2.895, 13.57], [5.403, 3.307, 6.452], [3.148, 7.397, 7.656], [1.824, 9.548, 7.98], [3.17, 6.574, 6.252], [3.683, 3.306, 8.43], [4.172, 9.455, 9.047], [5.557, 9.129, 11.227], [2.156, 9.186, 17.959], [10.24, 4.45, 11.206], [3.583, 3.16, 10.054], [4.466, 6.993, 9.983], [0.199, 6.823, 6.002], [8.494, 9.266, 6.574], [4.538, 7.1, 5.523], [6.724, 8.22, 5.002], [4.108, 1.783, 10.704], [4.425, 5.816, 15.927], [7.877, 6.436, 6.636], [0.592, 8.653, 8.568], [2.044, 3.414, 10.527], [10.077, 9.801, 9.051], [9.061, 0.419, 9.522], [1.71, 7.535, 11.256], [5.85, 8.794, 12.814], [7.638, 0.006, 8.812], [6.771, 5.813, 12.372], [3.02, 8.532, 11.24], [3.407, 5.007, 6.503], [8.854, 4.558, 8.431], [2.031, 5.967, 11.024], [5.357, 8.448, 5.941], [8.396, 5.622, 12.5], [4.016, 9.436, 6.283], [1.532, 4.382, 13.012], [8.147, 7.855, 5.792], [7.968, 3.675, 6.172], [6.979, 1.038, 6.464], [7.304, 10.127, 7.285], [5.779, 6.71, 16.23], [5.249, 5.61, 9.922], [9.056, 0.493, 11.182], [4.506, 4.257, 7.419], [0.11, 7.644, 7.404], [5.345, 5.358, 8.332], [6.383, 7.279, 12.972], [3.329, 9.028, 7.731], [9.567, 7.525, 5.024], [6.842, 2.643, 6.8], [8.553, 3.098, 13.244], [10.808, 0.425, 16.118], [10.868, 8.394, 15.359], [10.381, 0.596, 12.174], [4.478, 4.387, 10.626], [2.699, 2.119, 13.578], [6.604, 5.873, 10.727], [1.333, 4.574, 11.401], [1.187, 7.702, 12.772], [0.733, 2.832, 15.098], [11.004, 4.67, 23.61], [3.846, 10.439, 18.279], [7.251, 8.846, 19.275], [11.002, 11.36, 22.084], [5.753, 10.242, 21.797], [7.543, 6.418, 19.965], [5.779, 7.582, 19.601], [5.752, 7.52, 21.598], [5.753, 4.991, 21.788], [7.501, 4.671, 23.607], [5.658, 6.518, 17.907], [9.252, 10.246, 21.792], [5.705, 2.518, 19.416], [7.502, 6.109, 22.078], [11.005, 7.476, 23.55], [11.0, 2.227, 23.561], [10.814, 5.503, 15.892], [2.252, 10.241, 21.793], [10.967, 6.373, 19.798], [3.991, 6.307, 19.901], [2.252, 8.768, 23.182], [3.894, 1.167, 19.96], [5.836, 10.395, 15.195], [9.253, 4.996, 21.796], [6.803, 9.98, 13.356], [4.18, 8.819, 19.412], [9.306, 9.236, 17.99], [7.685, 10.493, 18.186], [5.76, 2.27, 21.6], [9.252, 7.523, 21.595], [4.0, 9.916, 23.612], [7.692, 1.055, 19.952], [7.476, 10.785, 16.207], [5.752, 11.326, 18.266], [11.096, 5.138, 17.939], [2.252, 3.522, 23.186], [9.24, 7.758, 19.444], [5.752, 8.77, 23.184], [5.502, 3.714, 17.66], [2.304, 3.867, 17.691], [11.005, 6.107, 22.078], [4.003, 7.474, 23.554], [2.257, 7.518, 21.596], [11.001, 9.918, 23.609], [4.002, 11.355, 22.084], [10.996, 10.328, 18.343], [7.502, 7.477, 23.553], [7.503, 9.919, 23.61], [9.254, 2.275, 21.601], [2.223, 2.613, 19.502], [2.254, 4.988, 21.792], [2.203, 1.215, 18.021], [4.004, 4.668, 23.609], [4.004, 6.106, 22.079], [9.252, 8.773, 23.18], [5.754, 3.523, 23.183], [4.005, 2.226, 23.553], [9.253, 2.61, 19.52], [2.249, 2.268, 21.603], [0.276, 2.138, 12.515], [4.133, 10.564, 16.298], [7.503, 11.361, 22.085], [3.945, 5.074, 18.106], [10.981, 1.142, 19.944], [11.0, 3.723, 19.566], [9.253, 3.522, 23.187], [9.418, 3.75, 17.552], [2.278, 6.411, 17.916], [7.507, 2.228, 23.561], [3.974, 3.684, 19.672], [7.464, 3.522, 19.611], [2.219, 7.723, 19.434], [2.525, 7.882, 14.44], [7.076, 5.751, 15.873], [5.959, 8.257, 15.9], [5.642, 3.946, 15.091], [9.314, 1.294, 17.951], [9.303, 2.25, 15.923], [5.652, 1.742, 14.435], [7.511, 5.053, 18.071], [10.996, 8.88, 19.802], [6.782, 1.908, 12.483], [2.553, 1.596, 15.833], [9.274, 6.79, 15.591], [9.323, 6.556, 17.796], [6.02, 4.596, 13.055], [1.209, 10.534, 11.468], [9.996, 10.403, 13.618], [3.171, 0.511, 12.233], [4.475, 9.047, 13.684]]}, "run_times": ["melt and quench of 2 cells with the learned potential PET-MAD, 64 runs (162 atoms): 3,067 to 6,773 s each on 4 vCPUs (AMD EPYC, Intel Xeon).", "r²SCAN relaxation, 128 runs (162 atoms): 112 to 903 s each on 16 vCPUs (AMD EPYC, Intel Xeon).", "HSE06 single point, 4 runs (162 atoms): 463 to 796 s each on 16 vCPUs (AMD EPYC)."]}